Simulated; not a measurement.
{"formula": "MoSi2O6", "space_group": "C2/c", "property": "band gap", "method": {"name": "HSE06, without phonons or spin–orbit coupling", "program": "dft", "known_error": "In our one test on a magnet of a 4d or 5d metal HSE06's gap was about 2 eV wider than the measured one, and in 44 magnetic insulators of 3d metals it missed by 0.7 eV on average."}, "notes": ["Those differ slightly, which adds to the error of any difference between the runs, and can by itself fail a check.", "The least direct gap is taken within one spin.", "HSE06's band edges were sought on its k-mesh, at points where the ground state's bands lie at or near their edges, and where its own levels pointed to a narrower gap. So a place that symmetry doesn't fix is usually taken from those bands, and is only rough.", "An atomic sphere holds only a third to three quarters of a 4d or 5d ion's spin.", "Coordinates of k are in the reciprocal axes of the conventional cell.", "The remaining notes are on the crystal's structure and ground state.", "The gap in r²SCAN+U may be too narrow, but a U on Mo or W can also open a gap in a crystal that is really a metal.", "r²SCAN+U can choose the wrong magnetic order, or give one to a crystal that really has none."], "caution": "Some of these results are doubtful; see the notes after them.", "values": {"band_gap_eV": 1.83, "gap_type": "indirect, but nearly direct", "valence_top_at": "near k = (0, 0.3, 0)", "conduction_bottom_at": "near k = (0, 0.57, 0)", "least_direct_gap_eV": 1.84, "least_direct_gap_at": "near k = (0, 0.42, 0)", "sizes_of_the_largest_moments_within_atomic_spheres_μB": {"Mo": 1.06}}, "structure": {"cell": {"a": 9.721, "b": 9.066, "c": 5.367, "beta": 110.74}, "sites": [["Mo", "4e", 0, 0.107, 0.25], ["Si", "8f", 0.1939, 0.4188, 0.2473], ["O", "8f", 0.1233, 0.0643, 0.6337], ["O", "8f", 0.1399, 0.2508, 0.2092], ["O", "8f", 0.1386, 0.498, 0.4642]], "relaxed_in": "r²SCAN+U (U = 2.7 eV on Mo)", "starting_structure": "a calculated one from the Alexandria database"}, "ground_state": {"method": "r²SCAN+U", "program": "dft", "energy_above_hull_meV_per_atom": 85, "band_gap_eV": 1.45, "magnetic_order": "ferromagnetic", "kind_of_order_is_decided_in_this_method": false}, "notes_on_the_results": {"notes": ["At their nearest, the two edges' k-points lie 0.19 Å⁻¹ apart.", "Both edges belong to the majority spin.", "HSE06 can hold up moments and open a false gap in a compound of a 4d or 5d metal that is really a metal, as many ruthenates and molybdates are.", "The remaining notes are on the crystal's structure and ground state.", "Started from a learned potential's guess instead, DFT relaxes the crystal into another form, with space group C2/c and 11.98 Å³ per atom, which is 5 meV per atom lower.", "Another structure of this formula, one from the Materials Project in space group C2/c too but with its atoms arranged differently, lies 5 meV per atom below the crystal.", "A U works against bonds between atoms of Mo or W, and favours moments in their place: in our tests with r²SCAN, it removed the pairs of MoO₂'s measured structure, and took the real La₂Mo₂O₇ from 9 to 67 meV per atom above the hull. Here such atoms have moments and lie near enough to bond, so those moments, the structure and any gap may be false, and the crystal may seem more stable than it is."]}, "run_times": {"this_property": ["HSE06 single point with band energies (18 atoms, 36 k-points, bands at 7 k-points, spin-polarised): 48 s on 16 vCPUs (AMD EPYC).", "PBEsol+U single point, 2 runs (18 atoms, 12 k-points, spin-polarised): 5 to 8 s each on 4 vCPUs (AMD EPYC).", "PBEsol+U search for the lowest filling of the orbitals (18 atoms, 12 k-points, spin-polarised, light settings): 31 s on 4 vCPUs (AMD EPYC).", "HSE06 single point with band energies (18 atoms, 36 k-points, bands at 7 k-points, spin-polarised): 2.7 min on 16 vCPUs (AMD EPYC).", "Together these used 59 vCPU-minutes."]}}